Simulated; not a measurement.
{"formula": "ZrIBr", "space_group": "P2_1/m", "property": "one free layer's structure and bands, and the energy to peel it off the crystal", "method": {"name": "r²SCAN+rVV10, with HSE06 for the gap that is marked so", "program": "dft", "known_error": "In our tests its exfoliation energies lay within the wide scatter of measurements for three crystals and 35% under the one measurement for a fourth, the gaps of 11 monolayers were on average a fifth narrower than tunnelling spectra give on a substrate (which itself narrows them), and the ionisation energies of three dichalcogenides were within 0.15 eV of the usual values on a substrate, so that with the narrow gaps their affinities came out 0.4 to 0.6 eV too large, while wide-gap BN's ionisation energy was 1.5 eV too small. Those tests were all without HSE06."}, "notes": ["X lies along the layer's a, and Y along its b.", "Here k is in the reciprocal vectors of the layer's cell.", "The layer's other figures leave out spin–orbit coupling.", "The shortest contact between the crystal's layers is Br–Br.", "The layer was relaxed with about 14 Å of vacuum between its images, keeping its symmetry, and wasn't tested for distortions or unstable vibrations. Its cell is converged to about 0.3% by its stress, with any steps made between relaxations in fixed cells.", "The space group and the ground state are the bulk crystal's, as are the sizes of the errors in the later notes, though their warnings about the method hold for the layer too."], "caution": "Some of these results are doubtful; see the notes after them.", "values": {"exfoliation_energy_meV_per_Å2": 15.5, "exfoliation_energy_meV_per_atom": 63, "exfoliation_energy_from_a_better_stacking_meV_per_Å2": 15.7, "layer_band_gap_eV": 0.5, "layer_gap_is_direct": false, "layer_least_direct_gap_eV": 0.64, "layer_valence_top_at": "a point 0.4 of the way from Γ to X", "layer_conduction_bottom_at": "a point near k = (0.15, 0.5)", "layer_band_gap_hse06_eV": 0.91, "layer_band_gap_with_spin_orbit_eV": 0.5, "layer_ionisation_energy_eV": 4.42, "layer_electron_affinity_eV": 3.93, "layer_magnetic_order": "none", "layer_thickness_between_outermost_nuclei_Å": 4.06, "layer_strain_when_freed_percent": 0.0, "layer_spacing_in_the_crystal_Å": 7.12, "shortest_contact_between_layers_Å": 3.79}, "structure": {"free_layer": {"layer_group_in_its_standard_setting": "p2_1/m11", "cell": {"a": 3.625, "b": 6.709, "gamma": 90.0}, "columns": ["element", "x", "y", "height_Å"], "atoms": [["Zr", 0.25, 0.8137, -0.047], ["Zr", 0.75, 0.1863, 0.047], ["I", 0.25, 0.4218, -1.696], ["I", 0.75, 0.5782, 1.696], ["Br", 0.75, 0.9184, -2.028], ["Br", 0.25, 0.0816, 2.028]], "relaxed_in": "r²SCAN+rVV10"}, "bulk_crystal": {"cell": {"a": 6.709, "b": 3.625, "c": 7.123, "beta": 91.17}, "sites": [["Zr", "2e", 0.1866, 0.25, 0.0061], ["I", "2e", 0.5829, 0.25, 0.2384], ["Br", "2e", 0.9113, 0.25, 0.7163]], "relaxed_in": "r²SCAN+rVV10", "starting_structure": "a calculated one from the Alexandria database"}}, "ground_state": {"method": "r²SCAN+rVV10", "program": "dft", "energy_above_hull_meV_per_atom": 31, "magnetic_order": "none"}, "notes_on_the_results": {"notes": ["By an estimate from runs of rigid layers, the crystal would gain 0.2 meV/Å² by sliding its layers to another stacking.", "Where the edges lie is less sure than the gap, since other valleys may come close.", "In HSE06, by the DFT code, at the same positions and without spin–orbit coupling, the layer's gap is 0.91 eV, indirect by 0.10 eV. The crystal's gap in HSE06 is 0.60 eV.", "In the DFT code's r²SCAN+rVV10, the layer's gap is 0.50 eV with spin–orbit coupling and 0.50 eV without.", "The remaining notes are on the crystal's structure and ground state.", "In r²SCAN+rVV10, a gap as narrow as this crystal's is often half the real one, or less."]}, "run_times": {"this_property": ["r²SCAN+rVV10 single point, 9 runs (6 atoms): from 11 s (45 k-points, cell with vacuum) to 34 s (270 k-points) on 4 vCPUs (Intel Xeon), summing to 3.2 min.", "r²SCAN+rVV10 single point (6 atoms, 270 k-points): 17 s on 16 vCPUs (Intel Xeon).", "r²SCAN+rVV10 relaxation in a fixed cell, 3 runs (6 atoms, 45 k-points, cell with vacuum, 4 steps): 7 to 16 s each on 16 vCPUs (Intel Xeon), summing to 34 s.", "r²SCAN+rVV10 single point with band energies, 2 runs (6 atoms, 45 k-points, bands at 84 k-points, cell with vacuum): 10 s each on 16 vCPUs (Intel Xeon).", "r²SCAN+rVV10 single point with band energies, 4 runs (6 atoms, 45 k-points, cell with vacuum): from 27 s (bands at 23 k-points) to 44 s (bands at 39 k-points) on 4 vCPUs (Intel Xeon), summing to 2.4 min.", "HSE06 single point with band energies (6 atoms, 32 k-points, bands at 5 k-points, cell with vacuum): 21 s on 32 vCPUs (Intel Xeon).", "HSE06 single point with band energies, 2 runs (6 atoms, 96 k-points): 18 s (bands at 7 k-points) and 41 s (bands at 4 k-points) on 16 vCPUs.", "r²SCAN+rVV10+SOC single point with band energies (6 atoms, 30 k-points, bands at 17 k-points): 19 s on 16 vCPUs (Intel Xeon).", "Together these used 73 vCPU-minutes."]}}